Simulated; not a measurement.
{"fragment": "C2", "formula": "C2", "face": "θ-CuAl₂(001)", "about": "Part of a network of reactions for the thermal atomic layer deposition of CuAl2 on itself. The slab was cut from the crystal at rev-vdW-DF2's lattice (a = 6.044, c = 4.870 Å), and is 7.1 Å thick, with its lowest 55% of atoms held and Al outermost. In rev-vdW-DF2 it had the lowest surface energy of 29 endings of 9 low-index faces that aren't polar, each in its smallest cell, at chemical potentials midway between those of the film's equilibria with its two neighbouring solids. In rev-vdW-DF2's tests of this slab with Cl, CO and an adatom, a finer k-mesh than the energies' moved an energy of adsorption by up to 0.07 eV (5.8%), a wider cell (where the site was the same) by 0.02 eV (1.8%), and more held layers by 0.10 eV (8.0%), where the percentages are of those energies' mean size. The film is taken to be this form of the crystal, though it may grow in another, or be amorphous.", "method": "Plane-wave PAW DFT. rev-vdW-DF2 made the structures and vibrations, from starts that learned potentials proposed, and r²SCAN+rVV10, optB88-vdW and RPBE are single points on those structures. optB88-vdW is close kin to rev-vdW-DF2, so their agreement shows little, and RPBE has no dispersion, so it binds large fragments too weakly. A star marks what is adsorbed. Each fragment is alone in its cell on a clean face, where a film that grows is crowded and rough. Energies are electronic, with no zero-point energy unless they say so. The slab is Al64Cu24, with its lowest 48 atoms held, in a cell of 1.46 nm² by 22.5 Å, with a dipole correction. Its k-mesh is 3×3 for structures and 3×3 for energies, which are extrapolated from a Gaussian smearing of 0.2 eV. Each energy had a search for lower electronic states. rev-vdW-DF2's also tested for a magnet, and the other methods have spin only where it found one. Free molecules and solids were relaxed in rev-vdW-DF2 too, in cells and meshes of their own, and each method has one cutoff for them and the slab. Atoms count as bonded within 1.22 times the sum of their covalent radii plus 0.1 Å, and hollows of different stacking aren't told apart. Wavenumbers are with the slab held still, so by the reduced mass the stretch of a bond to one of its atoms is too low, by up to about half where that atom is much the lighter.", "search": "The learned potential PET-MAD relaxed 40 starts, which were made by docking it at random sites. It then tried 16 changes to the lowest. Another learned potential relaxed 48 more starts. DFT relaxed 5 of the proposed structures.", "known_errors": ["Against 9 binding energies of H, O and small molecules on Ru, Rh and Ir, derived from measurements, the mean absolute error was 0.33 eV (29% of the mean size) in rev-vdW-DF2, 0.49 (43%) in r²SCAN+rVV10, 0.33 (29%) in optB88-vdW and 0.29 (25%) in RPBE. In rev-vdW-DF2, all of them were too strong. RPBE's error is mostly that of NH₃ and two alkanes, which it binds too weakly or not at all. In rev-vdW-DF2, 7 differences between them of over 0.2 eV (0.61 on average) were 25% off, and 100% had the right sign. So rev-vdW-DF2 missed our pass mark (0.2 eV and 25%, with differences under 50% off and 85% right in sign). Trends between faces are barely tested. No measured case had a halogen, a precursor or a large ligand, or was on Mo or a compound.", "No measured case had B, Si, P, a bare cluster or a C–C scission, and the error in an energy of formation grows with each atom.", "A random 75 early fragments were searched again, about three times as hard and from another seed. In rev-vdW-DF2 that found a state over 0.1 eV lower (3% of a mean formation energy) in 6 of them, by at most 0.8 eV. The larger ones among them had had about 50 to 65 starts on PET-MAD, where later ones have 112."], "formation_energy_eV": {"reaction": "2 CH4(g) → C2* + 4 H2(g)", "rev-vdW-DF2": 3.64, "r²SCAN+rVV10": 4.06, "optB88-vdW": 3.5, "RPBE": 4.19, "range": "0.69 eV, 18% of their mean size (0.56 eV without RPBE)", "signs": "agree"}, "formation_energy_per_atom_eV": {"rev-vdW-DF2": 1.82, "r²SCAN+rVV10": 2.03, "optB88-vdW": 1.75, "RPBE": 2.1}, "in_rev-vdW-DF2": {"bonded": "C to 2 Al and 1 Cu (×2)", "bonds_to_the_slab_Å": {"C1–Al(s)": [2.02, 2.03], "C1–Cu(s)": [2.09], "C2–Al(s)": [2.02, 2.03], "C2–Cu(s)": [2.09]}, "own_bonds_Å": {"C1–C2": 1.39}, "bader_charge_e": -2.67, "bader_charges_e": {"C1": -1.33, "C2": -1.33}, "work_function_eV": {"clean": 4.06, "with_it": 4.15}, "d_band_centre_of_the_bonded_atoms_when_clean_eV": -3.8, "largest_move_of_a_slab_atom_Å": 0.37, "wavenumbers_cm-1": "379 394 461 472 505 1193", "poses_and_their_eV_above_it_on_the_structures_mesh": [["C to 2 Al and 1 Cu (×2)", 0.0], ["C to 3 Al (×2)", 0.06], ["C to 2 Al (×2)", 0.21], ["C to 1 Al (×2)", 0.3], ["C to 2 Al; C to 3 Al", 0.36]], "structure_Å": "C1 0.00 0.00 0.85; C2 -0.36 1.34 0.85; Cu(s) -0.18 0.67 -1.13; Al(s) 1.89 -0.49 0.29; Al(s) -1.11 -1.57 0.23; Al(s) 0.75 2.90 0.23; Al(s) -2.25 1.83 0.29"}, "run_times": ["a search for a fragment's poses with the learned potential PET-MAD (90 atoms): 135 s on 16 vCPUs (AMD EPYC).", "relaxations with a learned potential, and not DFT (90 atoms): 5 s on one shared H100.", "rev-vdW-DF2 relaxation of a slab, 6 runs (88 to 90 atoms): 45 to 116 s each on 16 vCPUs (AMD EPYC).", "rev-vdW-DF2 single point on a slab, with a search for lower electronic states, 4 runs (88 to 90 atoms): 23 to 221 s each on 16 vCPUs (AMD EPYC).", "r²SCAN+rVV10 single point on a slab, with a search for lower electronic states, 2 runs (88 to 90 atoms): 96 to 104 s each on 16 vCPUs (AMD EPYC).", "optB88-vdW single point on a slab, with a search for lower electronic states, 2 runs (88 to 90 atoms): 29 to 31 s each on 16 vCPUs (AMD EPYC).", "RPBE single point on a slab, with a search for lower electronic states, 2 runs (88 to 90 atoms): 28 to 48 s each on 16 vCPUs (AMD EPYC).", "rev-vdW-DF2 force constants of an adsorbate by finite differences in the DFT code (90 atoms): 245 s on 16 vCPUs (AMD EPYC)."]}